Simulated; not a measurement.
{"material": "P2₁/m MoTe₂(001) on Pm-3m RuAl(111)", "family": "joints between two conductors", "design": {"substrate": "RuAl", "film": "MoTe2 P2_1/m", "fit": 1}, "method": "One abrupt interface between two stoichiometric slabs in vacuum, at 0 K, with the film strained to the substrate. Indices are on the axes of each space group's standard setting. Each crystal was relaxed beforehand in r²SCAN+rVV10 in VASP. The learned potential PET-MAD ranked its faces and endings, and with D3 chose the arrangement, and but for magnetic metals and some other magnets set the film's thinning and inner displacements and each slab's far face, which DFT holds as they are. r²SCAN+rVV10 in our DFT code (PAW, 480 eV, dipole correction) relaxed up to 6 Å on each side of the interface, and the same atoms of each slab alone, for up to three pairs of endings. The values are those of the pair with the highest work of separation less the cost of its two cuts, which is the potential's less what the bare slabs gain in DFT.", "check_against_measurements": {"summary": "The works were compared with published values for 30 pairs. The 6 pairs of solid elements, whose values rest on estimated surface energies, were 0.27 J/m² off (root mean square), but the 24 of a metal on a carbide, nitride or boride, mostly measured as liquid drops and then raised by 28% (the median by which the solid metals' calculated surface energies exceed their liquids' measured surface tensions), were 1.3 J/m² too high on average, and their differences hardly beat predicting none (1.15 against 1.26 J/m²). The work functions of 41 faces, nearly all of elements, were 0.31 eV off, and 0.11 eV too low on average. Works between other compounds, and the distance, are unchecked. About a fifth of the library was added after this comparison: most of its magnets, ordered alloys and semimetals, every crystal of over 24 atoms, and those with Pr, Nd or a noble gas.", "properties": {"work of separation": {"bar": "missed, with an error in a change of 1.18 J/m², against a bar of 0.45 and 1.44 for predicting no change", "least_change_taken_as_resolved": "1.45 J/m²"}, "contact potential": {"bar": "missed, with an error in a change of 0.41 eV, against a bar of 0.30 and 0.82 for predicting no change", "least_change_taken_as_resolved": "0.45 eV"}}}, "warnings": ["Nothing tests how far the two crystals would react in time, or whether this interface could be grown. Other faces, endings or oxygen contents can give very different values."], "caution": "Some of these results are doubtful; see the notes after them.", "substrate": {"formula": "RuAl", "space_group": "Pm-3m", "lattice_lengths_A": [2.979, 2.979, 2.979], "face": "(111)", "cells_in_the_ending": 1, "outer_planes_before_relaxing": "Ru, Al at 0.9 Å, Ru at 1.7 Å, Al at 2.6 Å", "on_the_relaxed_bare_face": "each element's outermost atom lies at a depth of 0.0 Å for Ru and 0.6 Å for Al", "bare_work_function_eV": 4.71}, "film": {"formula": "MoTe2", "space_group": "P2_1/m", "lattice_lengths_A": [6.331, 3.497, 14.167], "face": "(001)", "cells_in_the_ending": 1, "outer_planes_before_relaxing": "Te, Te at 0.6 Å, Mo₂ at 2.1 Å", "on_the_relaxed_bare_face": "each element's outermost atom lies at a depth of 0.0 Å for Te and 1.9 Å for Mo", "note": "The lattice lengths are the unstrained crystal's, and the bare levels the strained film's.", "bare_work_function_eV": 4.76}, "fit": "2 cells of MoTe₂(001) on 3 of RuAl(111), with [1-10] along [1-21], in 46.1 Å² and 66 atoms; the film is strained by +4.3% and −0.2% in the plane and −3.1% along its normal", "values": {"work_of_separation_J_per_m2": 1.99, "shortest_distance_across_A": 2.52, "contact_potential_eV": 0.05}, "standard_errors": {}, "definitions": {"work_of_separation_J_per_m2": "The energy to part the interface into two relaxed slabs, with the film still strained.", "shortest_distance_across_A": "The shortest distance between an atom of the substrate and one of the film.", "contact_potential_eV": "The film's work function less the substrate's, on the bare faces that join."}, "search": ["the learned potential PET-MAD, with D3's dispersion, relaxed 64 placings of 4 pairs of endings, and has a work of separation of 2.25 J/m² for this one", "RuAl ends, before relaxing and in one cell of its face, in Ru, Al at 0.9 Å, Ru at 1.7 Å, Al at 2.6 Å", "MoTe₂ ends, before relaxing and in one cell of its face, in Te, Te at 0.6 Å, Mo₂ at 2.1 Å"], "other_endings": ["in the same DFT with MoTe₂ ending in another arrangement of the same planes, which ranks 0.00 J/m² behind: contact potential +0.05 eV and work of separation 1.99 J/m², with a bare work function of 4.76 eV for MoTe₂ and Te–Ru nearest across (its joined cell's furthest atom, of Te, moved 0.53 Å)", "in the same DFT with RuAl ending in Al, Ru at 0.9 Å, Al at 1.7 Å, Ru at 2.6 Å, which ranks 0.56 J/m² behind: contact potential +0.11 eV and work of separation 1.44 J/m², with a bare work function of 4.65 eV for RuAl and Te–Ru nearest across (its joined cell's furthest atom, of Te, moved 0.54 Å)", "another pair of endings ties with the first, in this ranking or in the potential's alone, so its values could have come first"], "bonding": "shortest distance across 2.52 Å (Te–Ru, the film's atom first); contacts within 1.17 times their covalent radii and 0.7 Å of both atoms' shortest: Te–Ru 19.5 per nm² at 2.52–3.21 Å, Te–Al 4.3 per nm² at 2.85–2.90 Å", "structure": {"cell_A": [[0.0, 7.296, 0.0], [-6.319, -3.648, 0.0], [0.0, 0.0, 38.4]], "symbols": "Al Ru Al Ru Al Ru Al Ru Al Ru Al Ru Al Ru Al Ru Al Ru Al Ru Al Ru Al Ru Al Ru Al Ru Al Ru Al Ru Al Ru Al Ru Al Ru Al Ru Al Ru Te Te Mo Mo Te Te Te Te Mo Mo Te Te Te Te Mo Mo Te Te Te Te Mo Mo Te Te", "substrate_atoms": 42, "positions_from_the_learned_potential_A": [[-2.11, 1.21, 7.56], [-0.0, 7.29, 8.27], [-4.21, 2.43, 9.18], [-2.11, 1.22, 10.04], [-0.0, 7.3, 10.87], [-4.21, 2.43, 11.74], [-2.11, 1.22, 12.59], [-6.32, 3.65, 13.45], [-4.22, 2.42, 14.34], [-2.09, 1.22, 15.14], [-6.32, -3.64, 16.03], [-4.23, 2.41, 16.92], [-2.12, 1.27, 17.63], [-4.11, -0.07, 18.42], [-4.21, 4.86, 7.56], [-2.11, 3.65, 8.27], [-6.32, -1.22, 9.18], [-4.21, 4.86, 10.04], [-2.11, 3.65, 10.87], [-6.32, -1.22, 11.74], [-4.21, -2.43, 12.59], [-2.1, 3.65, 13.46], [-6.31, -1.21, 14.34], [-4.2, 4.85, 15.13], [-2.11, 3.64, 16.06], [-6.31, -1.19, 16.94], [-4.23, 4.84, 17.58], [-0.09, 0.12, 18.66], [-6.32, 1.21, 7.56], [-4.21, -0.0, 8.27], [-2.11, 6.08, 9.18], [-0.0, 4.86, 10.04], [-4.21, -0.0, 10.87], [-2.11, 6.08, 11.74], [0.0, 4.86, 12.59], [-4.21, 0.0, 13.43], [-2.11, -1.21, 14.32], [-0.01, 4.87, 15.16], [-4.21, 0.0, 15.93], [-2.09, 6.06, 16.93], [-6.29, 1.19, 17.72], [-2.21, 3.62, 18.74], [-0.02, 3.39, 30.84], [-0.04, 7.06, 30.24], [-4.45, 0.1, 28.92], [-0.85, 4.81, 28.71], [-5.25, -2.15, 27.43], [-5.27, 1.53, 26.79], [-3.57, -1.45, 24.2], [-0.36, 4.09, 23.5], [-5.27, -1.74, 22.17], [-6.22, 2.6, 21.82], [-4.93, 0.47, 20.73], [-1.96, 6.03, 19.69], [-3.18, 1.56, 30.84], [-3.2, 5.23, 30.24], [-1.29, 1.93, 28.92], [-4.01, 2.98, 28.71], [-2.09, -0.33, 27.43], [-2.11, 3.35, 26.79], [-0.57, 0.49, 23.89], [-3.74, 2.34, 23.31], [-2.63, -0.04, 22.11], [-2.54, 4.62, 22.01], [-1.26, 1.89, 20.52], [-4.42, 3.8, 20.26]], "relaxed_positions_A": [[-2.11, 1.21, 7.56], [0.0, 7.29, 8.27], [-4.21, 2.43, 9.18], [-2.11, 1.22, 10.04], [-0.0, 7.3, 10.87], [-4.21, 2.43, 11.74], [-2.11, 1.22, 12.59], [-6.32, 3.64, 13.49], [-4.22, 2.42, 14.34], [-2.07, 1.24, 15.17], [-6.33, -3.64, 16.07], [-4.23, 2.35, 16.93], [-2.11, 1.3, 17.68], [-4.28, -0.17, 18.37], [-4.21, 4.86, 7.56], [-2.11, 3.65, 8.27], [-6.32, -1.22, 9.18], [-4.21, 4.86, 10.04], [-2.11, 3.65, 10.87], [-6.32, -1.22, 11.74], [-4.21, -2.43, 12.59], [-2.11, 3.65, 13.5], [-6.3, -1.21, 14.34], [-4.2, 4.84, 15.15], [-2.1, 3.65, 16.1], [-6.23, -1.16, 16.99], [-4.2, 4.71, 17.59], [-0.05, 0.15, 18.68], [-6.32, 1.21, 7.56], [-4.21, -0.0, 8.27], [-2.11, 6.08, 9.18], [-0.0, 4.86, 10.04], [-4.21, -0.0, 10.87], [-2.11, 6.08, 11.74], [0.0, 4.86, 12.59], [-4.21, 0.0, 13.42], [-2.11, -1.2, 14.35], [-0.04, 4.88, 15.18], [-4.19, 0.02, 15.86], [-2.17, 6.13, 17.03], [-6.34, 1.26, 17.71], [-2.16, 3.6, 18.78], [0.05, 3.42, 31.0], [0.03, 7.09, 30.4], [-4.38, 0.14, 29.08], [-0.79, 4.85, 28.87], [-5.19, -2.11, 27.59], [-5.2, 1.56, 26.95], [-3.41, -1.54, 24.23], [-0.22, 3.96, 23.57], [-5.13, -1.86, 22.23], [-6.06, 2.48, 21.9], [-4.73, 0.38, 20.79], [-1.7, 5.9, 19.86], [-3.11, 1.6, 31.0], [-3.13, 5.27, 30.4], [-1.22, 1.97, 29.08], [-3.94, 3.02, 28.87], [-2.03, -0.29, 27.59], [-2.05, 3.39, 26.95], [-0.4, 0.39, 23.97], [-3.55, 2.21, 23.4], [-2.4, -0.12, 22.17], [-2.43, 4.44, 22.05], [-1.19, 1.93, 20.63], [-4.36, 3.75, 20.27]], "largest_force_eV_per_A": 0.065}, "notes_on_the_results": {"warnings": ["MoTe₂ has few states at its Fermi level, which its faces, strain or doping can therefore move, and it's calculated without spin–orbit coupling."]}, "run_times": ["structure search with the learned potential PET-MAD and D3 (66 atoms): 210 s on 16 vCPUs (AMD EPYC).", "r²SCAN+rVV10 relaxation of a slab in our DFT code, 7 runs (24 to 66 atoms): 79 to 794 s each on 16 vCPUs (Intel Xeon).", "r²SCAN+rVV10 single point of a slab in our DFT code, 3 runs (66 atoms): 242 to 314 s each on 60 vCPUs (AMD EPYC, Intel Xeon).", "r²SCAN+rVV10 single point of a slab in our DFT code, 4 runs (24 to 42 atoms): 93 to 189 s each on 16 vCPUs (AMD EPYC, Intel Xeon)."]}